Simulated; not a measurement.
{"formula": "Rb3CdB5O10", "space_group": "P2_1/c", "property": "band gap under pressure", "method": {"name": "r²SCAN, from cells of slightly less and more volume with the shape and atoms relaxed, at 0 K", "program": "dft", "known_error": "In our tests of r²SCAN on nine mostly stiff crystals without moments, the gap's dE/d ln V was on average 1.0 eV from the measured one and its dE/dP 7 meV per GPa, though a soft crystal's error per GPa can be many times that."}, "notes": ["The remaining notes are on the crystal's structure and ground state.", "The gap in r²SCAN is typically 20 to 30% too narrow, by our tests."], "values": {"gap_slope_with_pressure_meV_per_GPa": 119, "gap_slope_with_log_volume_eV": -3.6, "least_direct_gap_slope_with_log_volume_eV": -3.41, "hydrostatic_bulk_modulus_GPa": 30.2}, "structure": {"cell": {"a": 7.958, "b": 20.168, "c": 8.374, "beta": 121.59}, "sites": [["Rb", "4e", 0.1649, 0.079, 0.0111], ["Rb", "4e", 0.185, 0.0634, 0.4716], ["Rb", "4e", 0.2183, 0.7456, 0.202], ["Cd", "4e", 0.3335, 0.6068, 0.0076], ["B", "4e", 0.1101, 0.1904, 0.7121], ["B", "4e", 0.3173, 0.5801, 0.3575], ["B", "4e", 0.3204, 0.5772, 0.6535], ["B", "4e", 0.35, 0.2183, 0.3303], ["B", "4e", 0.4725, 0.1627, 0.8854], ["O", "4e", 0.0762, 0.671, 0.8655], ["O", "4e", 0.1534, 0.2413, 0.2331], ["O", "4e", 0.2511, 0.553, 0.471], ["O", "4e", 0.2518, 0.5541, 0.1875], ["O", "4e", 0.2707, 0.5449, 0.7633], ["O", "4e", 0.2626, 0.1457, 0.7753], ["O", "4e", 0.3805, 0.1528, 0.3474], ["O", "4e", 0.4305, 0.6345, 0.7088], ["O", "4e", 0.4424, 0.6337, 0.4257], ["O", "4e", 0.5005, 0.7351, 0.5982]], "relaxed_in": "r²SCAN", "starting_structure": "a calculated one from the Materials Project"}, "ground_state": {"method": "r²SCAN", "program": "dft", "energy_above_hull_meV_per_atom": 0, "band_gap_eV": 4.34, "magnetic_order": "none"}, "notes_on_the_results": {"notes": ["With 2% less and more volume (steps of 0.02 in ln V), and the shape and atoms relaxed, the pressure changes by +0.58 and −0.62 GPa, which is a bulk modulus of 30.2 GPa. Each 1% of volume changes a by 0.24%, b by 0.53% and c by 0.18%, and the angles too.", "The r²SCAN gap changes by +72 meV when squeezed and by −72 meV when stretched, so dE/d ln V is −3.60 eV and dE/dP is 119.1 meV per GPa.", "The least direct gap changes by +68 meV when squeezed and by −69 meV when stretched, so its dE/d ln V is −3.41 eV and its dE/dP is 113.1 meV per GPa."]}, "run_times": {"this_property": ["r²SCAN relaxation in a fixed cell, 9 runs (76 atoms, 48 k-points): from 98 s (4 steps) to 3.8 min (6 steps) on 16 vCPUs (Intel Xeon), summing to 24 min.", "r²SCAN single point with band energies, 3 runs (76 atoms, bands at 34 k-points): from 51 s to 66 s (both of those: 10 k-points) on 16 vCPUs (Intel Xeon), summing to 2.9 min.", "Together these used 7.2 vCPU-hours."]}}